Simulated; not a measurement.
{"formula": "C13H9BrF5N", "space_group": "Pc", "property": "orbital make-up of the electronic states", "method": {"name": "r²SCAN+rVV10, with Löwdin's projections of the states", "program": "our DFT code", "known_error": "In our tests on 61 crystals, our DFT code and VASP agreed within 0.05 eV on a centre and 1 point on a share nine times in ten, but another choice of orbitals often changes a share by 10 to 60% of itself, and typically moves a centre by 0.1 eV, or by 0.3 for an early metal's d and 0.7 for a metal's p."}, "notes": ["Our DFT code projects the states on free atoms' orbitals, made orthogonal by Löwdin's method, and our own script averages over energy, so counts and shares are approximate.", "A shell's centre is the mean energy of the middle 80% of its filled states, over all its element's atoms, and its marks are the means around their 10% and 90% points. Its count includes its share of the bonds, so a formally empty shell has one too.", "Energies are from the valence-band top, and states are counted down to −12 eV. A shell may have gaps between its marks, so its centre is a mean and needn't be a level. Weight in a distant band can pull a mark far out, and the centre too.", "The shares of the highest filled and the lowest empty state are means over any states that are degenerate with them. Those within 0.3 eV can differ, since a flatter band nearby can outweigh that state.", "These states are calculated without spin–orbit coupling, which would split Br 4p.", "The remaining notes are on the crystal's structure and ground state.", "In a crystal of molecules, the gap in r²SCAN+rVV10 was typically 35 to 45% narrower than by G₀W₀ in our tests."], "caution": "Some of these results are doubtful; see the notes after them.", "structure": {"cell": {"a": 11.246, "b": 7.647, "c": 7.74, "beta": 100.54}, "sites": [["C", "2a", 0, 0.115, 0], ["C", "2a", 0.0149, 0.312, 0.7613], ["C", "2a", 0.1188, 0.1523, 0.0781], ["C", "2a", 0.1334, 0.3504, 0.8379], ["C", "2a", 0.1832, 0.2707, -0.0044], ["C", "2a", 0.3962, 0.2039, 0.9884], ["C", "2a", 0.5245, 0.2342, 0.0752], ["C", "2a", 0.5753, 0.1392, 0.2235], ["C", "2a", 0.6006, 0.349, 0.0083], ["C", "2a", 0.6949, 0.1581, 0.3045], ["C", "2a", 0.7212, 0.3687, 0.0858], ["C", "2a", 0.769, 0.2726, 0.2342], ["C", "2a", 0.9481, 0.1951, 0.8429], ["H", "2a", 0.1599, 0.0914, 0.2012], ["H", "2a", 0.1867, 0.4409, 0.7763], ["H", "2a", 0.3255, 0.4437, 0.0541], ["H", "2a", 0.324, 0.2887, 0.2088], ["H", "2a", 0.3718, 0.0667, -0.0006], ["H", "2a", 0.3817, 0.2406, 0.85], ["H", "2a", 0.8551, 0.1661, 0.7834], ["H", "2a", 0.9487, 0.0227, 0.0628], ["H", "2a", 0.9756, 0.3734, 0.6381], ["N", "2a", 0.309, 0.3097, 0.0724], ["Br", "2a", 0.3444, 0.2827, 0.4979], ["F", "2a", 0.5081, 0.0226, 0.2897], ["F", "2a", 0.5597, 0.4414, 0.8638], ["F", "2a", 0.7389, 0.0664, 0.4491], ["F", "2a", 0.7913, 0.4805, 0.0183], ["F", "2a", 0.8841, 0.2908, 0.3092]], "relaxed_in": "r²SCAN+rVV10", "starting_structure": "a measured one from the Crystallography Open Database"}, "values": {"filled_shells": {"C 2p": {"electrons_per_atom": 2.6, "centre_eV": -5.06, "lower_mark_eV": -9.8, "upper_mark_eV": -0.8}, "H 1s": {"electrons_per_atom": 0.6, "centre_eV": -5.62, "lower_mark_eV": -9.5, "upper_mark_eV": -3.0}, "N 2p": {"electrons_per_atom": 3.5, "centre_eV": -7.55, "lower_mark_eV": -10.3, "upper_mark_eV": -3.4}, "Br 4p": {"electrons_per_atom": 5.7, "centre_eV": -0.23, "lower_mark_eV": -0.8, "upper_mark_eV": 0.0}, "F 2p": {"electrons_per_atom": 5.2, "centre_eV": -6.36, "lower_mark_eV": -9.6, "upper_mark_eV": -3.5}}, "shares_within_0.3_eV_of_the_valence_band_top_percent": {"Br 4p": 87, "C 2p": 8, "N 2p": 2, "F 2p": 1, "H 1s": 1, "the rest": 1}, "shares_within_0.3_eV_of_the_conduction_band_bottom_percent": {"C 2p": 79, "F 2p": 7, "H 1s": 2, "N 2p": 1, "the rest": 11}, "shares_of_the_highest_filled_state_percent": {"Br 4p": 90, "C 2p": 8, "F 2p": 1, "the rest": 1}, "shares_of_the_lowest_empty_state_percent": {"C 2p": 33, "F 2p": 13, "H 1s": 8, "N 2p": 1, "the rest": 45}}, "ground_state": {"method": "r²SCAN+rVV10", "program": "our DFT code", "energy_above_hull_meV_per_atom": 313, "magnetic_order": "none"}, "notes_on_the_results": {"notes": ["What a shell has below the lowest energy that is counted, as in the 2s bands of N, O and F, is left out, so its count can be short. That limit may run through a band here, so the marks and centres of N 2p may depend on it.", "The rest of the states lies in shells that aren't named, such as most elements' outer s, or in no orbital, as between the atoms. At the lowest empty state it is so large that the named shells are a poor description."]}, "run_times": {"this_property": ["Our DFT code, r²SCAN+rVV10 single point with density of states (58 atoms, 48 k-points, 320-point k-mesh for the density of states): 7.0 min on 16 vCPUs (Intel Xeon)."]}}